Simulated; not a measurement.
{"formula": "Li4GaIrO6", "space_group": "C2", "property": "Bader charges", "method": {"name": "r²SCAN, with Bader's analysis of the density", "program": "our DFT code", "known_error": "In our tests on over 100 crystals, our DFT code's and VASP's mean charges of an element differed by 0.01 e in the median, and by about 0.3 e at most, in perchlorates, where our DFT code's match a calculation with all the electrons."}, "notes": ["Sites are numbered by element in the order of the structure's list, and are given only where an element's atoms differ by 0.05 e or more.", "A Bader charge is not an oxidation state: in a salt it's usually smaller, and in an alloy it also counts how the atoms share the space.", "Our own script averages the atoms' charges, and gives any maximum of the density on a bond between two like atoms of a non-metal or metalloid to those atoms.", "The values leave out spin–orbit coupling.", "The remaining notes are on the crystal's structure and ground state.", "The ground state's two gaps alone don't show whether spin–orbit coupling has inverted the bands.", "The magnetic orders were compared without spin–orbit coupling, which is strong on Ir, and can change which is lowest.", "r²SCAN can choose the wrong magnetic order, or give one to a crystal that really has none."], "caution": "The crystal's structure or ground state is in some doubt; see the notes after the results.", "structure": {"cell": {"a": 5.06, "b": 8.864, "c": 5.049, "beta": 109.32}, "sites": [["Li", "2a", 0, 0, 0], ["Li", "2a", 0, 0.3209, 0], ["Li", "2a", 0, 0.6687, 0], ["Li", "2b", 0, 0.1681, 0.5], ["Ga", "2b", 0, 0.8289, 0.5], ["Ir", "2b", 0, 0.4988, 0.5], ["O", "4c", 0.2255, 0.6638, 0.734], ["O", "4c", 0.2426, 0.4895, 0.2731], ["O", "4c", 0.2482, 0.8392, 0.2692]], "relaxed_in": "r²SCAN", "starting_structure": "a calculated one from the Open Quantum Materials Database"}, "values": {"mean_charges_e": {"Li": 0.9, "Ga": 1.95, "Ir": 1.98, "O": -1.26}, "charges_of_unlike_sites_e": {"O1": -1.27, "O2": -1.22, "O3": -1.29}, "mean_basin_volumes_Å3": {"Li": 2.9, "Ga": 6.9, "Ir": 11.1, "O": 12.9}}, "ground_state": {"method": "r²SCAN", "program": "our DFT code", "energy_above_hull_meV_per_atom": 25, "magnetic_order": "antiferromagnetic"}, "notes_on_the_results": {"notes": ["The remaining notes are on the crystal's structure and ground state.", "Without a U, the gap in r²SCAN of a compound with moments on an open d shell can be several times too narrow.", "By the formula's charges, its Ir has four 5d electrons, and in an octahedron spin–orbit coupling usually leaves such an ion with no moment (J = 0). So the real crystal may well have no moments on Ir, and no order of them. In our tests K₂OsBr₆ and Ba₂YIrO₆ kept their moments even with the coupling, though both are really non-magnetic (Warzanowski et al., doi:10.1103/PhysRevB.108.125120, 2023; and Hammerath et al., arXiv:1707.06027, 2017)."]}, "run_times": {"this_property": ["Our DFT code, r²SCAN single point with Bader charges (24 atoms, 500 k-points, spin-polarised): 76 s on 16 vCPUs (Intel Xeon)."]}}